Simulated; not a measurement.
{"formula": "Y8In", "space_group": "I4/mmm", "property": "Bader charges", "method": {"name": "r²SCAN, with Bader's analysis of the density", "program": "our DFT code", "known_error": "In our tests on over 100 crystals, our DFT code's and VASP's mean charges of an element differed by 0.01 e in the median, and by about 0.3 e at most, in perchlorates, where our DFT code's match a calculation with all the electrons."}, "notes": ["Sites are numbered by element in the order of the structure's list, and are given only where an element's atoms differ by 0.05 e or more.", "A Bader charge is not an oxidation state: in a salt it's usually smaller, and in an alloy it also counts how the atoms share the space.", "Our own script averages the atoms' charges, and gives any maximum of the density on a bond between two like atoms of a non-metal or metalloid to those atoms.", "Electrons between the atoms, as in an electride, count as an atom's unless the density has a maximum there.", "The remaining notes are on the crystal's structure and ground state.", "r²SCAN can give a metal moments that are too large, or that the real one lacks, and can choose the wrong order."], "caution": "The crystal's structure or ground state is in some doubt; see the notes after the results.", "structure": {"cell": {"a": 12.095, "c": 3.924}, "sites": [["Y", "8h", 0.34, 0.34, 0], ["Y", "8i", 0.3366, 0, 0], ["In", "2a", 0, 0, 0]], "relaxed_in": "r²SCAN", "starting_structure": "a calculated one from the Alexandria database"}, "values": {"mean_charges_e": {"Y": 0.25, "In": -1.99}, "charges_of_unlike_sites_e": {"Y1": 0.64, "Y2": -0.14}, "mean_basin_volumes_Å3": {"Y": 30.4, "In": 43.7}}, "ground_state": {"method": "r²SCAN", "program": "our DFT code", "energy_above_hull_meV_per_atom": 96, "magnetic_order": "antiferromagnetic"}, "notes_on_the_results": {"notes": ["The remaining notes are on the crystal's structure and ground state.", "Started from a learned potential's guess instead, DFT relaxes the crystal into another form, with space group I4/mmm and 31.85 Å³ per atom, which is 10 meV per atom lower, and which the energy above the hull doesn't count."]}, "run_times": {"this_property": ["Our DFT code, r²SCAN single point with Bader charges (9 atoms, 375 k-points, spin-polarised): 31 s on 16 vCPUs (AMD EPYC)."]}}